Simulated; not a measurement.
{"formula": "ZnAl2GeN4", "space_group": "I-42m", "property": "point defect", "of": {"defect": "Al vacancy"}, "method": {"name": "r²SCAN supercell at one k-point, searched from several starting structures in PBEsol, corrected for its size, and set against HSE06's band edges", "program": "VASP 6.6.1, with our DFT code for the band edges and the permittivity, and pydefect 0.10.1 for the correction", "known_error": "This sort of defect wasn't checked systematically, but donors' levels deeper than 0.1 eV were 0.4 eV from measured ones on average, and anion vacancies' 0.6 eV; formation energies were 0.5 eV off for Schottky and Frenkel pairs, nearly all in halides, and a like calculation of neutral oxygen vacancies was 0.8 eV off."}, "notes": ["Charges from +3 to −3 were calculated, in a supercell of 80 atoms whose images lie 9.8 Å apart. There, at one mean-value k-point, away from Γ, VASP relaxed 34 defect structures with PBEsol, and then, with r²SCAN, the best at each charge that the defect held. A relaxation stops, often at its first step in the second functional, once it is predicted to gain under 4 meV more in the first or 8 meV in the second, and that gain is counted. One that runs out of steps may have up to 50 meV left. The size correction (after Kumagai and Oba) uses a static permittivity of 8.8 to 9.0 by axis.", "At a charge of −1 or above, the vacancy's holes can bond the anions around it in many ways. So further starting structures brought those anions together, or moved one towards the empty site. The most promising new structures, if any, were also relaxed in r²SCAN, and count where it finds them clearly lower. A still lower one isn't ruled out.", "The remaining notes are on the crystal's structure and ground state.", "The gap in r²SCAN is typically 20 to 30% too narrow, by our tests."], "caution": "Some of these results are doubtful; see the notes after them.", "values": {"stable_charges": null, "transition_levels": null, "formation_energy_with_fermi_level_at_valence_band_top_eV": null, "formation_energy_with_fermi_level_in_mid_gap_eV": null}, "structure": {"cell": {"a": 4.462, "c": 8.725}, "sites": [["Zn", "2a", 0, 0, 0], ["Al", "4d", 0, 0.5, 0.25], ["Ge", "2b", 0, 0, 0.5], ["N", "8i", 0.2334, 0.2334, 0.3693]], "relaxed_in": "r²SCAN", "starting_structure": "a calculated one from the Alexandria database"}, "ground_state": {"method": "r²SCAN", "program": "our DFT code", "energy_above_hull_meV_per_atom": 9, "magnetic_order": "none"}, "notes_on_the_results": {"notes": ["The band edges are HSE06's, by our DFT code, 4.2 eV apart. Aligned by the mean electrostatic potential, HSE06's valence-band top lies 0.66 eV below r²SCAN's, and its conduction-band bottom 0.15 eV above r²SCAN's, whose gap is 3.41 eV with the supercell's settings. Unless it is said below, a deep level stays put while those edges move, so its depth changes by that edge's shift.", "The defect's levels aren't settled, since at a charge of −1 a run didn't finish or didn't settle.", "The study goes on without counting those runs of the defect, so none of the numbers below is settled. That leaves no calculated state at a charge of −1, though one there may be stable. It may lie far lower, so any formation energy below may be far too high, and any charge beyond those that were calculated is a guess. As the Fermi level rises through the gap, the defect's charge goes from +3 to +1, then 0, then −2, then −3. (+3/+1) lies 0.73 eV above the valence-band top and 3.50 eV below the conduction-band bottom. It takes more than one electron at once, but there the charge +2 lies 0.05 eV higher, so near that a negative U isn't shown. (+1/0) lies 1.08 eV above the valence-band top and 3.15 eV below the conduction-band bottom. (0/−2) isn't settled: at a charge of −1, a state that holds its hole may be missing. The charge of 0 may not be stable at all, since the state at a charge of −1 may lie lower. (−2/−3) lies 3.02 eV above the valence-band top and 1.21 eV below the conduction-band bottom: its hole traps itself on a single N (one with 1 Al, 1 Ge and 1 Zn neighbours). That comes from the closed shell's own orbital, counted from the band edge, which avoids the self-interaction that spreads such a carrier. This level moves with that edge, so HSE06's shift is no part of its depth.", "At a charge of −3, its 4 nearest N (at first 1.89 Å away) move about 0.2 Å outwards. At a charge of 0, with three unpaired electrons and 79% of the atoms' spin on four N, its 4 nearest N (at first 1.89 Å away) move about 0.25 Å outwards. At a charge of +1, with four unpaired electrons and 75% of the atoms' spin on four N, its 4 nearest N (at first 1.89 Å away) move about 0.3 Å outwards. At a charge of +3, one N atom nearby moves 2.0 Å, into the empty site, and then has 3 N at 1.51 to 1.56 Å. At a charge of −2 the defect has the trapped hole. 68% of its orbital is on one N. The N's bond to Ge, of 1.78 Å, lengthens by 0.07 Å, its bond to Al, of 1.79 Å, lengthens by 0.07 Å, and its bond to Zn, of 1.92 Å, lengthens by 0.03 Å.", "Formation energy, not settled: 6.89 eV with the Fermi level in mid-gap (4.35 eV at the valence-band top and 1.57 eV at the conduction-band bottom), with a chemical potential, counted from the element at 0 K, of −2.59 eV for Al, in equilibrium with elemental Ge, elemental Zn, solid AlN from the Materials Project and solid ZnGeN₂ from the Materials Project. By these energies the crystal can't form from N₂ at 1000 K and 1 bar (−1.03 eV for N), so, of the growths that its competing phases allow, the one that needs the least of that gas is taken, whether or not it is the best. These energies put the crystal 9 meV per atom above its competing phases of other formulas, which is within the functional's error, so it is taken as level with them, which narrows the chemical potentials' range or fixes them.", "At a charge of −2 the defect can capture an electron from the conduction-band bottom, which frees 1.21 eV. Its luminescence isn't settled, since its levels aren't, so these numbers are only for information. The atoms then move, by 1.4 amu^½ Å in mass-weighted distance, and give 0.59 eV to phonons, so the emission peaks at 0.62 eV. Of that relaxation, 0.18 eV is the correction for the cell's size, mostly for the ions' polarisation beyond it. The motion and its forces are only those within the cell. By the forces that set off that motion, the phonons' mean energy is 72 meV, and so the Huang–Rhys factor is 8.3. That makes the band 0.49 eV wide at half its height in the cold, and 0.52 eV at 300 K. The two states' parabolas cross 0.16 eV up, which is the classical barrier to capture without light. Any error in HSE06's gap passes into these energies.", "These further numbers aren't settled. By r²SCAN's own states, at +3, +2, +1, 0, −2 and −3, without the trapped one, (0/−2) lies 2.00 eV below the conduction-band bottom.", "Each charge's spin was chosen at a k-point that splits degenerate levels, and in PBEsol unless another came close there, so a higher one may be the true one. At a charge of +3 it has in effect become N on Al's site beside a vacancy of N. No barrier to that change was calculated, so a plain vacancy may persist, with other levels. Only the nearest neighbours are listed, so longer bonds may be left out."]}, "run_times": {"this_property": ["Our DFT code, r²SCAN single point (8 atoms, 5×5×5 k-mesh): 6 s on 4 vCPUs (Intel Xeon Platinum 8259CL).", "Our DFT code, HSE06 single point (8 atoms, 75 k-points): 10 s on 16 vCPUs (AMD EPYC).", "Our DFT code, r²SCAN single point with band energies (8 atoms, 245 k-points, bands at 4 k-points): 5 s on 4 vCPUs (Intel Xeon 6975P-C).", "Our DFT code, r²SCAN DFPT Γ-point phonons, permittivity and Born charges with their ground state (8 atoms, 5×5×5 k-mesh, further k-points of its own for the field's response): 36 s on 4 vCPUs (Intel Xeon Platinum 8375C).", "pydefect, finite-size charge corrections, 41 runs: 1 to 4 s each on 4 vCPUs, summing to 96 s.", "Its runs, timed or not, include those on the perfect crystal, and any on an element, but not those behind its hull of competing phases."]}}